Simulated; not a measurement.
{"formula": "Ag4GeO4", "space_group": "P-1", "property": "spin–orbit splittings at the band edges", "method": {"name": "r²SCAN with spin–orbit coupling", "program": "dft", "known_error": "In our tests on 11 semiconductors with no atom heavier than tellurium, r²SCAN's split-off energies were typically 5% under the measured ones (in Carrier and Wei, arXiv:cond-mat/0403409), while its gaps are usually too narrow, and its spin splittings have had only one test against measurement (Sakano et al., arXiv:1205.3005)."}, "notes": ["The bands, and so the gap, were made self-consistent with spin–orbit coupling, with no atom moved.", "The crystal has an inversion, which with time reversal keeps every level twofold, so no band's spins are split.", "Coordinates of k are in the reciprocal axes of the conventional cell.", "The remaining notes are on the crystal's structure and ground state.", "A real form can lie above another if it is made at high pressure or temperature. DFT can also misrank two forms, as r²SCAN puts rutile above anatase, and hcp Co above bcc.", "r²SCAN puts Cu's and Ag's filled d levels too high, so such a compound's gap is typically 0.8 to 1.5 eV too narrow, and can close."], "values": {"r²SCAN_gap_without_the_coupling_eV": 0.16, "r²SCAN_gap_with_the_coupling_eV": 0.15, "valence_top_at": "near k = (0.25, 0.46, −0.04)", "conduction_bottom_at": "Γ", "valence_spin_splitting_meV": 0, "valence_spin_splitting_coefficient_α_eV_Å": 0, "conduction_spin_splitting_meV": 0, "conduction_spin_splitting_coefficient_α_eV_Å": 0}, "structure": {"cell": {"a": 6.475, "b": 8.466, "c": 10.089, "alpha": 107.22, "beta": 93.4, "gamma": 95.39}, "sites": [["Ag", "2i", 0.0191, 0.0161, 0.2485], ["Ag", "2i", 0.0509, 0.4227, 0.8603], ["Ag", "2i", 0.0892, 0.3634, 0.3703], ["Ag", "2i", 0.2273, 0.8226, 0.9143], ["Ag", "2i", 0.3229, 0.1823, 0.5268], ["Ag", "2i", 0.4128, 0.6016, 0.6686], ["Ag", "2i", 0.4436, 0.6525, 0.1618], ["Ag", "2i", 0.48, 0.9649, 0.7439], ["Ge", "2i", 0.199, 0.7699, 0.4412], ["Ge", "2i", 0.2771, 0.2483, 0.0603], ["O", "2i", 0.0478, 0.347, 0.5786], ["O", "2i", 0.0824, 0.355, 0.1543], ["O", "2i", 0.2214, 0.9519, 0.5868], ["O", "2i", 0.2222, 0.2203, 0.8826], ["O", "2i", 0.2422, 0.8248, 0.2898], ["O", "2i", 0.2802, 0.0578, 0.0984], ["O", "2i", 0.3866, 0.6385, 0.4661], ["O", "2i", 0.4801, 0.6243, 0.8881]], "relaxed_in": "r²SCAN", "starting_structure": "a measured one from the Crystallography Open Database"}, "ground_state": {"method": "r²SCAN", "program": "dft", "energy_above_hull_meV_per_atom": 17, "magnetic_order": "none"}, "notes_on_the_results": {"notes": ["Without the coupling, neither edge is a threefold level that lies clear of the other bands, so no split-off energy is given.", "The remaining notes are on the crystal's structure and ground state.", "The crystal lies 17 meV per atom above another structure of this formula, one built by analogy in space group P4_2/n."]}, "run_times": {"this_property": ["r²SCAN+SOC single point with band energies (36 atoms, 36 k-points, with a search for the band edges over many further k-points): 95 s on 16 vCPUs (AMD EPYC)."]}}